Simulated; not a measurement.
{"property": "core-level binding energies and their shifts (XPS)", "surface": "hydroxylated α-Al₂O₃(0001), with 15.3 bridging OH per nm²", "species": "EtOH (ethanol), adsorbed whole. No atom of it is within bonding distance of the surface. It donates 1 hydrogen bond and accepts 2 hydrogen bonds.", "structure_from": "r²SCAN+rVV10 in our DFT code relaxed it, after a search with a learned potential. It's the lowest structure found in which the adsorbate stays whole, and its reactions, which may lead lower, weren't searched for. In that functional it lies at -0.78 eV from the clean slab and the free adsorbate.", "series": ["Core levels after adsorption of water and the alcohols, ROH, on hydroxylated α-Al₂O₃(0001), with 15.3 bridging OH per nm², changing the group R", "Core levels after adsorption of ethyl compounds, EtX, on hydroxylated α-Al₂O₃(0001), with 15.3 bridging OH per nm², changing the head group X", "Core levels after adsorption of EtOH on hydroxylated crystalline oxides, changing the oxide", "Core levels after adsorption of EtOH on hydroxylated Al₂O₃, changing its form and face", "Core levels after adsorption of EtOH on the metals, nitrides and oxides that meet in selective deposition, changing the surface", "Core levels after adsorption of EtOH on α-Al₂O₃(0001), changing how the surface is ended"], "slab": "The slab was cut from the bulk crystal, with 4 Al–O₃–Al layers, of which the lowest is held. Each outer Al was replaced by three H. Its back is bare and relaxed. Here its cell has 49 Al, 85 O, 27 H and 2 C in all, on 1.37 nm², which makes 0.73 of the added species per nm².", "definition": "A binding energy is the energy that takes one electron out of that atom's core shell, with the other electrons relaxed and the nuclei held, as in the main line of an X-ray photoelectron spectrum (XPS). It counts from the clean face's vacuum level, with the substrate's own lines held where they are on the clean face, as spectra are aligned in practice. A measured spectrum counts from the sample's Fermi level, and so lies several eV lower, so it's the distances between the lines here, the substrate's included, that compare with one. A shift is this line less the other, so that a positive one is a higher binding energy. Its initial-state part is the change in the depth of the shell's Kohn–Sham level without a hole, and its final-state part is the rest, which is negative where the hole is better screened. Satellites, multiplets and vibrations are left out.", "method": "Plane-wave PAW DFT in VASP 6.6.1, in r²SCAN, HSE06 and PBEsol, all on that one structure, with a cutoff of 450 eV, real-space projectors, Gaussian smearing of 0.05 eV, the Γ point, and the Coulomb kernel cut off across the vacuum. The PAW files are Al_GW, O, H and C. Each energy is the difference of two self-consistent total energies, with and without the hole (ΔSCF). The hole is spherical and has no spin, and the rest of the core is frozen. The runs have no spin. The electron leaves the slab. Our own classical correction turns the thin slab, with a hole in every cell, into a thick solid with one hole. It treats the hole as a charge in a layered dielectric (after Komsa and Pasquarello, Phys. Rev. Lett. 110, 095505, 2013), whose permittivity is the slab's own answer to a field in r²SCAN. With a hole the bands' fillings are held, with few or no empty bands, so VASP's warnings of too few bands and of their order are expected. The energy is minimised until a step gains under 3 meV, or for at most 16 steps (twice, if those still gain over 30), in PBEsol from the ground state's orbitals, and then in each other functional from the last one's. That aims at the state which grows out of the ground state, though where the hole pulls an empty level down, electrons can drift into it. Charges are Bader's, from critic2, and count the hole's own. They're only a rough guide to a shift, since a hole makes its atom's basin swell, and the border between two atoms of one element moves easily. So a species' gain of Bader electrons overstates what the hole draws from the slab, most of all where its atom is bonded to the surface. A bond here is a distance within about 0.4 Å of the sum of two covalent radii.", "scale": "The calculation gives only differences, so each functional is made to match one measured line of each element, which no shift depends on: O 1s at 539.9 eV in H2O gas (as given by Ozaki et al., 2016); C 1s at 290.84 eV in CH4 gas (as given by Wang and Chong, 2025); Al 2p3/2 at 72.7 eV from the Fermi level in aluminium (as given by Preobrajenski et al., 2021), with HSE06 made to match r²SCAN on AlCl3 gas instead. ", "known_errors": "Our lab check was on OH, water and small molecules on oxides, half of them on TiO₂. r²SCAN missed 14 measured shifts between two lines of one element in one sample by 0.30 eV on average, or 11% of their mean size (HSE06 by 0.31 eV and PBEsol by 0.29 eV), and by 1.1 at most, and had the right sign in 14 of the 14 of 0.2 eV or more. It missed 4 distances between lines of unlike elements by 0.34 eV on average, or 0.16% (HSE06 by 0.26 eV and PBEsol by 0.53 eV), and by 0.5 at most. That met our own marks. The scale of Al is set in a metallic crystal, and carries over to other materials less well. On such scales r²SCAN's binding energies of gases were off from measurements by -0.1 to +0.1 eV for Sn, -1.2 to -0.3 eV for Ti, -1.1 to -0.3 eV for Cr, +0.3 to +0.4 eV for Fe and +0.2 to +0.9 eV for Co (at most 0.3%), and no other element was tested. A distance between such a line and another element's has that error too, and shifts between like compounds should be surer. On the molecules by which we chose the PAW files, r²SCAN's shifts differed on average from those of all-electron PySCF, whose whole core relaxes, by 0.03 eV for O (2%; 8 molecules; 0.05 eV in the final-state part alone), 0.05 eV for C (1%; 10 molecules; 0.03 eV in the final-state part alone) and 0.15 eV for Al (6%; 6 molecules; 0.09 eV in the final-state part alone). In tests on a few insulators and semiconductors, a line moved by 0.03 eV on average and 0.16 at most with the holes twice as far apart, at the same coverage (21 holes, in PBEsol); by 0.03 eV on average and 0.10 at most with a thicker slab (9 holes, in PBEsol); by 0.01 eV on average and 0.08 at most with a finer k-mesh (15 holes, in PBEsol); by 0.03 eV on average and 0.13 at most with a cutoff of 600 eV and exact projectors (9 holes, in r²SCAN). Between our thin slabs of one compound, the distance of the substrate's own lines from each other varies by up to about 0.4 eV (0.7 in SrTiO₃). No shift of a surface species from a free molecule was checked against measurements, and such a one also has the error of the face's vacuum level. The lines are for this coverage, and include the field of the species in the other cells. In three PBEsol tests outside metals, a quarter of the coverage moved a line by 0.14 to 0.37 eV, or 14 to 27% of the species' change to the vacuum level. A line also depends on its structure: bonds 0.02 Å shorter moved one molecule's Hf 4f by 0.22 eV.", "substrate": {"about": "Its own lines are of a hole on one atom near the clean slab's middle, which is only 4 Å under its outermost atoms, moved by their initial-state shifts to the mean of that element's atoms there.", "binding_energy_eV": {"Al 2p3/2": {"r²SCAN": 77.52, "HSE06": 77.42, "PBEsol": 77.28}, "O 1s": {"r²SCAN": 534.24, "HSE06": 534.16, "PBEsol": 534.34}}, "standard_deviation_of_those_atoms'_levels_in_r²SCAN_eV": {"Al": 0.13, "O": 0.04}, "electronic_permittivity_in_the_slab's_middle_in_r²SCAN": 3.1, "change_of_the_vacuum_level_from_the_clean_face's_in_r²SCAN_eV": 0.02}, "lines": [{"line": "O 1s", "atom": "O1", "which_is": "O in EtOH (which has no bond to the surface), bonded to H and C", "atoms_like_it_with_itself": 1, "bond_lengths_ang": {"H": [1.0], "C": [1.42]}, "hydrogen_bonds": ["accepted from O, 1.96 Å from the H", "accepted from O, 2.04 Å from the H", "donated to O, 1.65 Å from the H"], "height_over_the_clean_face's_outermost_heavy_atom_ang": 2.3, "binding_energy_eV": {"r²SCAN": 536.76, "HSE06": 536.74, "PBEsol": 536.8}, "shifts": [{"from": "the substrate's own line", "eV": {"r²SCAN": 2.52, "HSE06": 2.58, "PBEsol": 2.46}, "initial-state_part_in_r²SCAN_eV": 1.62, "final-state_part_in_r²SCAN_eV": 0.9}, {"from": "free EtOH's O bonded to H and C", "eV": {"r²SCAN": -2.01, "HSE06": -2.02, "PBEsol": -2.03}, "initial-state_part_in_r²SCAN_eV": -0.52, "final-state_part_in_r²SCAN_eV": -1.49}], "in_r²SCAN": {"bader_charge_without_and_with_the_hole_e": [-1.24, -0.73], "species'_gain_of_bader_electrons_with_the_hole": 0.13, "correction_for_the_hole's_images_already_included_eV": 2.54}}, {"line": "C 1s", "atom": "C2", "which_is": "C in EtOH (which has no bond to the surface), bonded to 2 H, O and C", "atoms_like_it_with_itself": 1, "bond_lengths_ang": {"H": [1.09, 1.1], "O": [1.42], "C": [1.52]}, "height_over_the_clean_face's_outermost_heavy_atom_ang": 3.4, "binding_energy_eV": {"r²SCAN": 291.22, "HSE06": 291.25, "PBEsol": 291.19}, "shifts": [{"from": "free EtOH's C bonded to 2 H, O and C", "eV": {"r²SCAN": -1.13, "HSE06": -1.13, "PBEsol": -1.16}, "initial-state_part_in_r²SCAN_eV": -0.18, "final-state_part_in_r²SCAN_eV": -0.95}], "in_r²SCAN": {"bader_charge_without_and_with_the_hole_e": [0.59, -0.55], "species'_gain_of_bader_electrons_with_the_hole": 0.08, "correction_for_the_hole's_images_already_included_eV": 2.68}}, {"line": "C 1s", "atom": "C3", "which_is": "C in EtOH (which has no bond to the surface), bonded to 3 H and C", "atoms_like_it_with_itself": 1, "bond_lengths_ang": {"H": [1.09, 1.09, 1.09], "C": [1.52]}, "height_over_the_clean_face's_outermost_heavy_atom_ang": 3.3, "binding_energy_eV": {"r²SCAN": 289.76, "HSE06": 289.77, "PBEsol": 289.74}, "shifts": [{"from": "free EtOH's C bonded to 3 H and C", "eV": {"r²SCAN": -0.98, "HSE06": -0.97, "PBEsol": -1.03}, "initial-state_part_in_r²SCAN_eV": -0.01, "final-state_part_in_r²SCAN_eV": -0.97}], "in_r²SCAN": {"bader_charge_without_and_with_the_hole_e": [-0.04, -1.11], "species'_gain_of_bader_electrons_with_the_hole": 0.07, "correction_for_the_hole's_images_already_included_eV": 2.67}}], "agreement_of_the_functionals": {"shifts_whose_sign_they_agree_on": 4, "shifts_whose_sign_they_disagree_on": 0, "their_mean_span": "0.06 eV, or 4% of the shifts' mean size"}, "clean_face's_top_atoms'_binding_energies_in_r²SCAN_eV": ["O bonded to H and 2 Al, 0.0 Å deep: 535.89", "O bonded to 4 Al, 2.2 Å deep: 534.48"], "structure": {"about": "In Å, with z along the outward normal. The atoms with lines are numbered, and the rest of the species and the slab's nearest atoms follow.", "cell_ang": [[12.576, 0.0, 0.0], [-6.288, 10.891, 0.0], [0.0, 0.0, 21.0]], "atoms": ["O1 0.00 0.00 0.00", "C2 0.81 0.13 1.16", "C3 1.91 1.16 0.98", "H 1.47 2.14 0.73", "H 2.58 0.87 0.16", "H 2.50 1.27 1.89", "H 1.24 -0.84 1.43", "H 0.14 0.42 1.97", "H 0.56 -0.30 -0.76", "O 1.16 -0.48 -2.29", "H -0.35 1.32 -1.41", "H -1.32 -0.66 -1.41", "H 1.90 0.15 -2.31", "H 2.32 2.42 -1.44", "O -1.43 -0.91 -2.33", "O -0.52 1.53 -2.34", "H 4.42 -0.33 -1.49", "O 2.17 2.18 -2.35", "Al -0.27 0.05 -3.52", "O 4.00 -0.03 -2.29", "Al 1.53 -2.02 -3.20", "H 0.80 -3.43 -1.47", "O 0.40 -3.13 -2.30", "H 3.25 -2.25 -1.44"]}, "run_times": ["the ground state of a slab in VASP, in PBEsol and then r²SCAN and then HSE06, with its answer to a field (163 atoms): 2,064 s on 16 vCPUs (Intel Xeon).", "a core hole of a slab in VASP, in PBEsol and then r²SCAN and then HSE06, 3 runs (163 atoms): 895 to 1,474 s each on 16 vCPUs (AMD EPYC)."]}